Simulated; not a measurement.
{"formula": "Y2SiO5", "space_group": "C2/c", "property": "phonon spectrum", "method": {"name": "harmonic phonons by finite displacements in r²SCAN", "program": "The DFT code for the forces and phonopy 4.13 for the interpolation, with our own scripts for the force constants and sums", "known_error": "In our tests of r²SCAN on insulators without moments, the highest optical frequency at Γ, without any longitudinal shift, was typically 1.3% from the measured one (91 crystals) and the entropy at 298 K 1.2% (62), with nine in ten within about 6 and 4%, but one soft polar mode was 30% too low."}, "notes": ["The force constants are from frozen waves at 6 distinct wavevectors, on a superlattice that is at least 13 Å across.", "The LO–TO splitting is from Born charges and ε∞ found by perturbation theory with r²SCAN.", "The optical frequencies at Γ are without the shift of the longitudinal modes.", "The sums over the modes are given whether or not the crystal survives to each temperature, and leave out anharmonicity and thermal expansion.", "An instability between the calculated wavevectors could be missed, as could a weak one to a uniform strain.", "The Debye temperature is that of a Debye spectrum with the same mean frequency, and can lie far from the usual one, which rests on the sound waves.", "The dispersion's lines are in the reciprocal axes of the conventional cell, and run from Γ up to the wave that doubles the primitive cell. A point with * is interpolated, which is least sure for the lowest branches, and can make a real mode imaginary. At ζ = 0 the longitudinal modes have their shift for that direction. Only the lowest and the highest modes are listed, and … stands for the rest.", "Wavevectors q are in the reciprocal axes of the conventional cell.", "The remaining notes are on the crystal's structure and ground state.", "The gap in r²SCAN is typically 20 to 30% too narrow, by our tests."], "structure": {"cell": {"a": 14.431, "b": 6.739, "c": 10.426, "beta": 122.2}, "sites": [["Y", "8f", 0.0367, 0.2446, 0.4653], ["Y", "8f", 0.1416, 0.1234, 0.8352], ["Si", "8f", 0.1814, 0.4094, 0.3075], ["O", "8f", 0.0178, 0.0954, 0.8974], ["O", "8f", 0.0898, 0.4978, 0.1415], ["O", "8f", 0.1191, 0.2133, 0.3206], ["O", "8f", 0.2036, 0.1466, 0.6751], ["O", "8f", 0.2005, 0.4319, 0.9371]], "relaxed_in": "r²SCAN", "starting_structure": "a measured one from the Crystallography Open Database"}, "values": {"has_imaginary_modes": false, "highest_frequency_cm-1": 1049, "optical_frequencies_at_gamma_cm-1": [59, 88, 92, 109, 109, 112, 115, 124, 135, 143, 148, 151, 160, 163, 167, 180, 186, 186, 189, 196, 197, 199, 207, 210, 213, 221, 222, 222, 227, 230, 246, 249, 253, 262, 267, 272, 283, 290, 302, 305, 305, 309, 314, 319, 332, 338, 344, 347, 362, 372, 374, 379, 390, 399, 402, 409, 419, 420, 430, 436, 458, 503, 508, 511, 512, 521, 528, 536, 537, 546, 552, 555, 559, 564, 573, 590, 591, 870, 872, 872, 880, 882, 887, 900, 902, 904, 916, 942, 957, 960, 969, 969, 994], "highest_longitudinal_frequency_at_gamma_cm-1": 1049, "frequencies_at_zone_boundary_cm-1": {"q = (1, 0, 1/2)": [49, 49, 79, 79, 88, 88, 108, 108, 121, 121, 132, 132, 139, 139, 154, 154, 158, 158, 178, 178, 190, 190, 193, 193, 197, 197, 213, 213, 224, 224, 229, 229, 240, 240, 254, 254, 261, 261, 282, 282, 293, 293, 308, 308, 318, 318, 325, 325, 335, 335, 362, 362, 387, 387, 399, 399, 403, 403, 405, 405, 415, 415, 447, 447, 507, 507, 520, 520, 525, 525, 539, 539, 549, 549, 561, 561, 585, 585, 602, 602, 872, 872, 877, 877, 884, 884, 900, 900, 912, 912, 954, 954, 956, 956, 1021, 1021], "q = (0, 0, 1/2)": [62, 62, 72, 72, 86, 86, 105, 105, 114, 114, 128, 128, 146, 146, 154, 154, 157, 157, 174, 174, 191, 191, 200, 200, 209, 209, 210, 210, 219, 219, 230, 230, 232, 232, 256, 256, 264, 264, 275, 275, 295, 295, 306, 306, 318, 318, 335, 335, 350, 350, 355, 355, 380, 380, 391, 391, 408, 408, 412, 412, 430, 430, 466, 466, 504, 504, 514, 514, 528, 528, 537, 537, 546, 546, 569, 569, 576, 576, 585, 585, 873, 873, 881, 881, 889, 889, 898, 898, 925, 925, 956, 956, 963, 963, 995, 995], "q = (1, 0, 0)": [66, 66, 69, 80, 93, 98, 100, 106, 109, 123, 128, 139, 141, 142, 147, 147, 159, 166, 169, 182, 185, 194, 194, 197, 202, 206, 216, 216, 219, 222, 228, 230, 243, 246, 251, 251, 253, 256, 269, 280, 288, 291, 300, 303, 310, 324, 335, 335, 337, 357, 359, 366, 371, 392, 392, 392, 401, 406, 412, 413, 415, 424, 435, 458, 502, 510, 512, 522, 530, 532, 540, 541, 541, 552, 555, 560, 585, 588, 592, 601, 871, 876, 876, 879, 886, 889, 900, 900, 913, 934, 937, 949, 951, 960, 991, 1049], "q = (1/2, 1/2, 0)": [67, 86, 90, 99, 105, 115, 119, 120, 126, 131, 136, 136, 142, 145, 147, 161, 163, 165, 174, 174, 180, 189, 193, 194, 202, 204, 216, 217, 220, 220, 228, 233, 240, 243, 249, 253, 253, 264, 271, 277, 288, 306, 306, 311, 314, 315, 326, 338, 340, 359, 364, 374, 384, 388, 391, 392, 401, 405, 408, 413, 418, 429, 438, 442, 509, 512, 512, 515, 523, 526, 532, 538, 539, 546, 549, 568, 575, 581, 597, 598, 872, 877, 877, 880, 882, 897, 899, 904, 907, 922, 947, 967, 974, 980, 990, 994], "q = (1/2, 1/2, 1/2)": [82, 89, 95, 102, 103, 107, 114, 123, 125, 125, 135, 136, 139, 141, 150, 162, 166, 167, 169, 182, 187, 189, 189, 197, 203, 206, 210, 214, 216, 221, 227, 227, 242, 243, 245, 248, 265, 270, 272, 276, 295, 299, 305, 307, 314, 325, 328, 336, 339, 358, 370, 372, 373, 388, 391, 396, 403, 406, 412, 414, 416, 420, 433, 447, 506, 508, 513, 520, 522, 528, 532, 535, 537, 549, 561, 561, 580, 585, 589, 593, 875, 876, 878, 881, 883, 889, 903, 905, 908, 931, 946, 959, 965, 980, 988, 1001]}, "dispersion_cm-1": {"(ζ, 0, 0)": {"ζ = 0": [0, 0, 0, 60, 88, 92, 109, 110, 112, 115, 124, 135, 143, 148, 151, 160, 163, "…", 957, 959, 969, 994, 1047], "ζ = 1/2*": [49, 55, 61, 75, 82, 96, 97, 107, 108, 124, 128, 136, 140, 146, 147, "…", 953, 958, 969, 989, 1048], "ζ = 1": [66, 66, 69, 80, 93, 98, 100, 106, 109, 123, 128, 139, 141, 142, 147, "…", 949, 951, 960, 991, 1049]}, "(0, ζ, 0)": {"ζ = 0": [0, 0, 0, 59, 88, 92, 109, 109, 113, 115, 124, 135, 143, 148, 151, 160, 163, "…", 957, 969, 969, 988, 994], "ζ = 1/2*": [62, 82, 92, 98, 111, 112, 119, 120, 125, 128, 134, 140, 141, 144, 146, "…", 959, 970, 978, 990, 1000], "ζ = 1": [66, 66, 69, 80, 93, 98, 100, 106, 109, 123, 128, 139, 141, 142, 147, "…", 949, 951, 960, 991, 1049]}, "(0, 0, ζ)": {"ζ = 0": [0, 0, 0, 60, 88, 92, 109, 111, 112, 115, 124, 135, 144, 148, 151, 160, 163, "…", 957, 959, 969, 992, 994], "ζ = 1/4*": [34, 38, 61, 66, 84, 98, 99, 103, 112, 118, 129, 136, 138, 146, 150, "…", 957, 958, 967, 993, 994], "ζ = 1/2": [62, 62, 72, 72, 86, 86, 105, 105, 114, 114, 128, 128, 146, 146, 154, 154, 157, 157, 174, 174, 191, 191, 200, 200, 209, 209, 210, 210, 219, 219, "…", 898, 898, 925, 925, 956, 956, 963, 963, 995, 995]}}, "density_of_states": {"bin_width_cm-1": 100, "percent_of_modes": [5, 20, 18, 15, 8, 16, 0, 0, 7, 9, 1]}, "mean_frequency_cm-1": 410, "mean_frequency_by_element_cm-1": {"Y": 191, "Si": 595, "O": 462}, "debye_temperature_of_the_mean_frequency_K": 787, "widest_gap_cm-1": 241, "branch_groups": [{"branches": 64, "range_cm-1": [0, 477], "kinetic_energy_percent": {"O": 56, "Y": 37}}, {"branches": 16, "range_cm-1": [501, 629], "kinetic_energy_percent": {"O": 81, "Si": 16}}, {"branches": 16, "range_cm-1": [870, 1049], "kinetic_energy_percent": {"O": 69, "Si": 31}}], "zero_point_energy_meV_per_atom": 76.3, "vibrational_free_energy_meV_per_atom": {"50 K": 76, "100 K": 75, "200 K": 67, "298 K": 51, "600 K": -29, "1000 K": -190}, "vibrational_entropy_J_per_K_mol_atoms": {"50 K": 1.0, "100 K": 4.2, "200 K": 11.6, "298 K": 18.0, "600 K": 32.4, "1000 K": 44.3}, "isochoric_heat_capacity_J_per_K_mol_atoms": {"50 K": 2.5, "100 K": 7.3, "200 K": 14.2, "298 K": 17.9, "600 K": 22.5, "1000 K": 24.0}, "isochoric_specific_heat_at_298_K_J_per_g_K": 0.502, "mean_on_site_force_constant_N_per_m": {"Y": 239, "Si": 744, "O": 261}, "rms_displacement_along_one_axis_at_298_K_Å": {"Y": 0.07, "Si": 0.064, "O": 0.088}, "rms_displacement_along_one_axis_at_0_K_Å": {"Y": 0.036, "Si": 0.04, "O": 0.057}, "rms_displacement_by_axis_at_298_K_Å": {"Y": {"a": 0.07, "b": 0.073, "c": 0.066}, "Si": {"a": 0.064, "b": 0.064, "c": 0.07}, "O": {"a": 0.09, "b": 0.089, "c": 0.092}}}, "measured": ["Measured: highest zone-centre phonon 970.5 cm⁻¹ (infrared generalized ellipsometry)."], "ground_state": {"method": "r²SCAN", "program": "dft", "energy_above_hull_meV_per_atom": 0, "magnetic_order": "none"}, "notes_on_the_results": {"notes": ["The zone's boundary is listed only where a wave doubles the cell. The softest mode there has 65% of its kinetic energy on Y and 28% on O. O moves furthest."]}, "run_times": {"this_property": ["r²SCAN single point (32 atoms, 32 k-points): 19 s on 4 vCPUs (AMD EPYC).", "r²SCAN single point, 216 runs: from 9 s (32 atoms, 32 k-points) to 49 s (64 atoms, 16 k-points) on 16 vCPUs, summing to 75 min.", "r²SCAN DFPT permittivity and Born charges with their ground state (32 atoms, 30 k-points, further k-points of its own for the field's response): 14 s on 16 vCPUs (AMD EPYC).", "phonopy, phonon spectrum and thermal properties from given force constants (32 atoms): 16 s on 4 vCPUs (AMD EPYC).", "phonopy, phonon density of states from given force constants (32 atoms): 6 s on 4 vCPUs (AMD EPYC).", "phonopy, phonon dispersion from given force constants (32 atoms): 2 s on 4 vCPUs (AMD EPYC).", "Together these used 20 vCPU-hours."]}}